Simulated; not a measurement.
{"formula": "U2SeS", "space_group": "R-3m", "property": "plasma frequency and Fermi velocity", "method": {"name": "r²SCAN", "program": "The DFT code and BoltzTraP2 26.3.1", "known_error": "In our tests on 28 metals, its plasma frequencies missed the measured ones by 13% in the median and were mostly too high, most of all in the magnets Fe and FeSn, at 1.7 and 2.6 times the measured."}, "notes": ["BoltzTraP2 interpolated the bands from 614 irreducible k-points. The sums over the Fermi surface are at 300 K, without spin–orbit coupling, averaged over magnetic domains. The plasma frequency is Drude's, unscreened. All electrons are taken to have one mean free path λ, which isn't calculated. Correlations that make electrons heavier are left out.", "In reality an actinide's 5f bands are much changed by spin–orbit coupling and by correlation, which are left out, so these figures are only a rough guide wherever those bands reach the Fermi level.", "These are the figures of the magnetic order that is given, and can change much with that order.", "The remaining notes are on the crystal's structure and ground state.", "A partly filled 5f shell has several states in r²SCAN, and a calculation can end in one that is up to 0.1 eV per atom above the lowest, with another gap and another ranking of the magnetic orders. In our tests, r²SCAN's volumes for metals with moments on uranium ran from 4% too small to 7% too large.", "DFT can miss strong correlation in the 5f bands of uranium, so the real states at the Fermi level may be quite different.", "r²SCAN can give a metal moments that are too large, or that the real one lacks, and can choose the wrong order."], "caution": "The crystal's structure or ground state is in some doubt; see the notes after the results.", "values": {"plasma_frequency_eV": 1.49, "rms_fermi_velocity_1e5_m_per_s": 1.97, "resistivity_times_mean_free_path_1e-16_ohm_m2": 46.3, "lowest_plasma_frequency_eV": 1.2, "highest_plasma_frequency_eV": 1.61, "resistivity_times_mean_free_path_along_best_axis_1e-16_ohm_m2": 39.4, "resistivity_times_mean_free_path_along_worst_axis_1e-16_ohm_m2": 71.5}, "structure": {"cell": {"a": 3.962, "c": 20.914}, "sites": [["U", "6c", 0, 0, 0.2439], ["Se", "3a", 0, 0, 0], ["S", "3b", 0, 0, 0.5]], "relaxed_in": "r²SCAN", "starting_structure": "a calculated one from the Alexandria database"}, "ground_state": {"method": "r²SCAN", "program": "dft", "energy_above_hull_meV_per_atom": 4, "magnetic_order": "antiferromagnetic"}, "notes_on_the_results": {"notes": ["The plasma frequency is 1.61 eV in the ab plane and 1.20 along c, with a root mean square of 1.49. On their own k-mesh, these sums have 0.52 states per eV and atom at the Fermi level.", "The resistivity times λ is 39.4 × 10⁻¹⁶ Ω m² in the ab plane and 71.5 along c, with a harmonic mean of 46.3.", "The remaining notes are on the crystal's structure and ground state.", "Learned potentials relaxed some other structures of this formula and put them higher, and DFT didn't calculate them, so one may still be lower.", "The ground state's moments on uranium are the spins alone, without the orbital moments that spin–orbit coupling brings. The real moments on uranium, and their order, may be quite different, and in many such metals they vanish.", "A distortion to a lower symmetry strains the crystal by up to 0.5%, which is averaged out in the structure that is given."]}, "run_times": {"this_property": ["r²SCAN single point with band energies, 3 runs (4 atoms, 2,312 k-points, spin-polarised): from 6.3 min (bands at 614 k-points) to 8.1 min (bands at 320 k-points) on 16 vCPUs (Intel Xeon), summing to 21 min.", "BoltzTraP2, band interpolation and Boltzmann transport, 2 runs (4 atoms, 14 bands): 7 s (209 irreducible k-points) and 7 s (614 irreducible k-points) on 4 vCPUs (AMD EPYC).", "Together these used 5.6 vCPU-hours."]}}